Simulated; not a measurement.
{"material": "amorphous Hf₇₇Si₂₃ oxynitride with 25% N", "family": "amorphous high-κ oxides", "design": {"base": "Hf", "second": "Si", "second_percent": 23, "third": null, "third_percent": 0, "fourth": null, "fourth_percent": 0, "nitrogen": 25}, "nominal_atomic_percent": {"Hf": 27.72, "N": 16.0, "O": 48.0, "Si": 8.28}, "method": "One cell of this glass, which learned potentials quenched from the melt and DFT then relaxed. One cell's values scatter about the glass's. Springs kept the hot anions from pairing. So fast a quench leaves more disorder than a real glass has, and the composition may really crystallise or unmix. VASP then calculated the cells in r²SCAN+rVV10 at one k-point, without spin. A cell counts as relaxed if no force is over 0.15 eV/Å. A learned potential proposes how the ions follow a strain or a field, and directions in which it slides are pinned. That can leave one cell's modulus a fifth too high. The moduli are Voigt's averages, an upper bound. Neighbours are counted within 1.32 times the cation's usual distance to its three nearest anions, and their means are over the cations. The mean bond length averages each kind of bond's median. The formation energy is from the elements' crystals and molecules, whose runs had their own cutoff and k-meshes, with no correction. The electrons' responses are plain r²SCAN's. The spectrum is of independent electrons on a finer mesh, with the empty bands raised by HSE06's shift. Tauc's line is fitted where α is 30,000 to 200,000 per cm, and no gap is given where it ends well below the cells' lowest transitions. The index is at 633 nm, from ε∞ in a finite field, with that spectrum's dispersion.", "check_against_measurements": {"summary": "Against measurements on dense films and bulk glasses of oxides and oxynitrides, this method's mean error, and its root-mean-square error in a change, were: density 1% low and 5% (45 cases); Young's modulus 18% low and 21% (29 cases); index 1% high and 3% (34 cases); dielectric constant κ 3% low and 37% (76 cases); Tauc gap 13% low and 23% (31 cases, and 1 with no value). Over amorphous materials of all sorts, they were 1% high and 2% for 50 bond lengths, and 1% high and 13% for 53 coordination numbers. No formation energy or thermal conductivity was compared.", "properties": {"density": {"bar": "met", "least_change_taken_as_resolved": "12%"}, "Young's modulus": {"bar": "missed, with an error in a change of 21% (23% among films), against a bar of 11% and 64% for predicting no change", "least_change_taken_as_resolved": "26%"}, "refractive index": {"bar": "missed, with an error in a change of 4.1% among films, against a bar of 3.5% and 19% for predicting no change", "least_change_taken_as_resolved": "7%"}, "dielectric constant κ": {"bar": "missed, with an error in a change of 37% (45% among films), against a bar of 15% and 90% for predicting no change", "least_change_taken_as_resolved": "57%"}, "Tauc gap": {"bar": "missed, with an error in a change of 23%, against a bar of 9% and 39% for predicting no change", "least_change_taken_as_resolved": "26%"}, "mean bond length": {"bar": "missed, with an error in a change of 2.7% among films, against a bar of 2% and 22% for predicting no change", "least_change_taken_as_resolved": "4%"}, "mean coordination number": {"bar": "missed, with an error in a change of 13% (15% among films), against a bar of 10% and 69% for predicting no change", "least_change_taken_as_resolved": "17%"}}}, "atoms_in_the_cell": {"Hf": 27, "N": 16, "O": 48, "Si": 9}, "density_g_per_cm3": 8.348, "youngs_modulus_gpa": 162.051, "mean_coordination": 5.806, "mean_bond_length_angstrom": 2.052, "formation_energy_ev_per_atom": -2.961, "static_dielectric_constant": 18.824, "refractive_index": 2.18, "tauc_gap_ev": 4.265, "bulk_modulus_gpa": 136.859, "shear_modulus_gpa": 62.2, "electronic_dielectric_constant": 4.567, "hse06_gap_between_levels_at_gamma_ev": 4.318, "failures": [], "structure_from_the_learned_potential": {"cubic_cell_side_angstrom": 10.653, "positions_angstrom": {"Hf": [[7.554, 7.083, 8.129], [9.425, 5.453, 10.282], [5.529, 5.216, 10.173], [0.356, 4.337, 6.132], [8.542, 1.752, 0.875], [4.187, 4.786, 7.203], [4.701, 10.399, 7.023], [0.928, 2.624, 0.213], [10.159, 4.26, 2.833], [0.698, 0.347, 2.187], [5.399, 2.299, 4.362], [0.656, 8.791, 4.671], [6.554, 10.078, 2.627], [4.135, 2.217, 1.524], [2.466, 5.441, 0.324], [4.568, 7.664, 1.805], [9.343, 9.359, 10.357], [0.977, 0.112, 7.886], [6.253, 10.2, 9.985], [6.061, 7.623, 5.044], [6.972, 5.034, 2.419], [0.535, 7.567, 7.94], [3.097, 4.803, 4.04], [2.477, 1.371, 5.099], [3.061, 0.015, 10.218], [3.65, 7.686, 8.897], [7.454, 4.172, 5.86]], "N": [[2.417, 0.961, 1.311], [4.68, 9.451, 8.895], [4.363, 6.081, 5.338], [0.012, 2.347, 2.013], [9.149, 4.776, 4.681], [3.498, 2.839, 3.674], [9.409, 3.27, 10.08], [5.666, 1.234, 2.602], [4.661, 1.335, 10.263], [1.611, 7.026, 9.76], [9.486, 6.718, 8.677], [9.036, 3.178, 6.903], [9.375, 8.085, 5.399], [5.241, 8.494, 3.435], [1.48, 10.652, 4.069], [7.508, 6.176, 6.233]], "O": [[0.751, 1.652, 6.311], [5.635, 3.89, 1.1], [8.489, 0.617, 2.837], [7.416, 5.649, 9.716], [1.68, 1.283, 9.403], [1.123, 4.485, 4.071], [2.57, 4.096, 6.16], [5.652, 3.631, 8.839], [9.427, 7.567, 0.783], [7.357, 2.027, 4.963], [2.16, 9.317, 8.862], [2.704, 6.97, 7.23], [1.037, 9.162, 6.553], [5.946, 1.053, 7.929], [5.445, 3.531, 6.291], [0.542, 4.779, 0.746], [2.213, 7.535, 4.585], [5.548, 9.289, 0.948], [0.497, 3.824, 8.217], [8.216, 3.072, 2.628], [8.779, 5.185, 1.572], [10.323, 9.112, 2.784], [7.594, 8.843, 9.327], [0.39, 6.173, 6.463], [1.221, 7.265, 1.679], [6.21, 4.238, 4.045], [3.452, 4.911, 9.169], [10.024, 0.669, 0.214], [2.895, 0.542, 7.039], [6.108, 6.439, 1.338], [4.163, 6.704, 10.589], [4.481, 0.76, 5.225], [2.736, 3.492, 0.626], [3.08, 8.796, 0.698], [3.379, 5.801, 2.257], [4.344, 8.594, 6.085], [7.801, 10.294, 0.805], [9.888, 1.309, 8.115], [9.093, 0.078, 6.08], [0.687, 9.462, 0.466], [10.227, 9.367, 8.591], [7.057, 8.806, 6.736], [9.815, 2.09, 4.626], [5.352, 6.475, 8.232], [7.162, 1.621, 10.003], [7.475, 6.723, 3.721], [7.292, 9.558, 4.474], [10.11, 6.619, 3.381]], "Si": [[9.783, 2.949, 8.464], [10.319, 7.615, 2.144], [8.451, 1.901, 3.788], [3.313, 7.352, 5.744], [5.787, 2.081, 9.205], [8.797, 6.511, 4.788], [8.295, 9.348, 5.735], [9.697, 1.616, 6.289], [1.615, 8.168, 0.353]]}}, "structure_relaxed_by_dft": {"cubic_cell_side_angstrom": 10.645, "positions_angstrom": {"Hf": [[7.546, 7.091, 8.132], [9.442, 5.461, 10.28], [5.551, 5.222, 10.168], [0.351, 4.351, 6.106], [8.532, 1.746, 0.885], [4.178, 4.784, 7.218], [4.732, 10.37, 7.005], [0.909, 2.598, 0.194], [10.163, 4.236, 2.812], [0.702, 0.327, 2.192], [5.391, 2.305, 4.362], [0.641, 8.733, 4.671], [6.554, 10.076, 2.615], [4.126, 2.211, 1.518], [2.468, 5.416, 0.352], [4.557, 7.666, 1.799], [9.34, 9.368, 10.34], [0.975, 0.107, 7.862], [6.251, 10.207, 9.971], [6.06, 7.626, 5.041], [6.976, 5.04, 2.422], [0.552, 7.565, 7.941], [3.09, 4.805, 4.064], [2.485, 1.337, 5.098], [3.06, 0.012, 10.188], [3.648, 7.672, 8.909], [7.43, 4.18, 5.859]], "N": [[2.427, 0.933, 1.3], [4.659, 9.448, 8.896], [4.382, 6.071, 5.352], [0.001, 2.33, 2.005], [9.135, 4.788, 4.669], [3.488, 2.829, 3.676], [9.404, 3.26, 10.086], [5.685, 1.249, 2.592], [4.654, 1.345, 10.25], [1.59, 6.981, 9.756], [9.481, 6.728, 8.666], [9.017, 3.181, 6.897], [9.337, 8.091, 5.405], [5.239, 8.5, 3.431], [1.482, 10.605, 4.078], [7.496, 6.19, 6.224]], "O": [[0.765, 1.658, 6.297], [5.63, 3.893, 1.098], [8.49, 0.612, 2.842], [7.442, 5.653, 9.706], [1.682, 1.273, 9.374], [1.116, 4.473, 4.058], [2.553, 4.123, 6.154], [5.678, 3.64, 8.826], [9.426, 7.566, 0.777], [7.353, 2.034, 4.965], [2.13, 9.275, 8.861], [2.706, 6.947, 7.237], [1.042, 9.133, 6.536], [5.951, 1.035, 7.944], [5.425, 3.522, 6.286], [0.537, 4.762, 0.776], [2.215, 7.488, 4.584], [5.536, 9.292, 0.946], [0.472, 3.862, 8.214], [8.214, 3.076, 2.631], [8.777, 5.191, 1.572], [10.312, 9.118, 2.782], [7.593, 8.846, 9.313], [0.376, 6.195, 6.438], [1.225, 7.263, 1.675], [6.206, 4.237, 4.045], [3.465, 4.89, 9.178], [10.026, 0.677, 0.198], [2.895, 0.492, 7.019], [6.107, 6.441, 1.331], [4.155, 6.676, 10.594], [4.501, 0.75, 5.224], [2.715, 3.465, 0.625], [3.08, 8.77, 0.658], [3.378, 5.789, 2.268], [4.336, 8.579, 6.081], [7.803, 10.299, 0.797], [9.891, 1.322, 8.104], [9.091, 0.092, 6.074], [0.679, 9.451, 0.468], [10.217, 9.366, 8.572], [7.016, 8.83, 6.735], [9.812, 2.118, 4.625], [5.355, 6.473, 8.246], [7.162, 1.628, 10.006], [7.469, 6.726, 3.706], [7.272, 9.572, 4.472], [10.115, 6.652, 3.406]], "Si": [[9.758, 2.964, 8.458], [10.314, 7.618, 2.142], [8.444, 1.9, 3.789], [3.315, 7.33, 5.751], [5.789, 2.089, 9.203], [8.791, 6.514, 4.784], [8.271, 9.364, 5.734], [9.692, 1.631, 6.288], [1.603, 8.157, 0.328]]}}, "run_times": ["melt and quench on the learned potential PET-MAD-S 1.6 (with VASP's single points, to correct its pressure), 6 runs (100 atoms): 3,628 to 6,897 s each on 4 vCPUs (AMD EPYC, Intel Xeon).", "r²SCAN+rVV10 relaxation in VASP, 6 runs (100 atoms): 269 to 921 s each on 16 vCPUs (AMD EPYC, Intel Xeon).", "r²SCAN response to a field in VASP, 4 runs (100 atoms): 851 to 4,048 s each on 16 vCPUs (AMD EPYC, Intel Xeon).", "r²SCAN+rVV10 force constants in VASP, 4 runs (100 atoms): 481 to 1,805 s each on 16 vCPUs (AMD EPYC, Intel Xeon).", "r²SCAN+rVV10 elastic constants in VASP, 6 runs (100 atoms): 765 to 1,446 s each on 16 vCPUs (AMD EPYC, Intel Xeon).", "HSE06 levels in VASP, 4 runs (100 atoms): 170 to 264 s each on 16 vCPUs (AMD EPYC, Intel Xeon).", "r²SCAN optical spectrum in VASP, 4 runs (100 atoms): 527 to 1,026 s each on 16 vCPUs (AMD EPYC, Intel Xeon)."]}